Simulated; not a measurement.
{"formula": "C10H16N2O7", "space_group": "P1", "property": "Bader charges", "method": {"name": "r²SCAN+rVV10, with Bader's analysis of the density", "program": "our DFT code", "known_error": "In our tests on over 100 crystals, our DFT code's and VASP's mean charges of an element differed by 0.01 e in the median, and by about 0.3 e at most, in perchlorates, where our DFT code's match a calculation with all the electrons."}, "notes": ["Sites are numbered by element in the order of the structure's list, and are given only where an element's atoms differ by 0.05 e or more.", "A Bader charge is not an oxidation state: in a salt it's usually smaller, and in an alloy it also counts how the atoms share the space.", "Our own script averages the atoms' charges, and gives any maximum of the density on a bond between two like atoms of a non-metal or metalloid to those atoms.", "The remaining notes are on the crystal's structure and ground state.", "The gap in r²SCAN+rVV10 is typically 20 to 30% too narrow, by our tests."], "structure": {"cell": {"a": 7.121, "b": 9.781, "c": 10.53, "alpha": 117.76, "beta": 105.8, "gamma": 91.56}, "sites": [["C", "1a", 0, 0, 0], ["C", "1a", 0.0159, 0.8305, 0.9288], ["C", "1a", 0.0581, 0.7562, 0.0138], ["C", "1a", 0.0772, 0.5965, 0.9465], ["C", "1a", 0.0929, 0.0966, 0.6962], ["C", "1a", 0.1094, 0.0901, 0.5514], ["C", "1a", 0.2425, 0.3869, 0.3427], ["C", "1a", 0.3213, 0.0815, 0.5442], ["C", "1a", 0.4543, 0.375, 0.3407], ["C", "1a", 0.5173, 0.7413, 0.8248], ["C", "1a", 0.5323, 0.5092, 0.3223], ["C", "1a", 0.5361, 0.8186, 0.9799], ["C", "1a", 0.5779, 0.5099, 0.838], ["C", "1a", 0.5749, 0.741, 0.0622], ["C", "1a", 0.5966, 0.5819, 0.9882], ["C", "1a", 0.5931, 0.8211, 0.2261], ["C", "1a", 0.7423, 0.502, 0.3132], ["C", "1a", 0.879, 0.0999, 0.6952], ["C", "1a", 0.9891, 0.7441, 0.7718], ["C", "1a", 1.0081, 0.5901, 0.7091], ["H", "1a", 0.0155, -0.019, 0.4539], ["H", "1a", 0.0652, 0.404, 0.7414], ["H", "1a", 0.0209, 0.0503, 0.1205], ["H", "1a", 0.0459, 0.6808, 0.3565], ["H", "1a", 0.0776, 0.8169, 0.134], ["H", "1a", 0.1199, 0.4035, 0.9687], ["H", "1a", 0.127, 0.5789, 0.136], ["H", "1a", 0.1332, 0.2622, 0.5088], ["H", "1a", 0.1104, 0.0678, 0.9865], ["H", "1a", 0.1321, -0.0119, 0.6944], ["H", "1a", 0.2542, 0.7736, 0.3999], ["H", "1a", 0.3481, 0.208, 0.8574], ["H", "1a", 0.4352, 0.4955, 0.2146], ["H", "1a", 0.4512, 0.2646, 0.2403], ["H", "1a", 0.4717, 0.7511, 0.6291], ["H", "1a", 0.4826, 0.9278, 0.7897], ["H", "1a", 0.4656, 0.7736, 0.2419], ["H", "1a", 0.5291, 0.529, 0.6467], ["H", "1a", 0.5196, 0.9407, 0.0323], ["H", "1a", 0.5315, 0.2951, 0.4818], ["H", "1a", 0.5947, 0.3893, 0.7734], ["H", "1a", 0.6002, 0.9476, 0.2741], ["H", "1a", 0.6048, 0.984, 0.5823], ["H", "1a", 0.6304, 0.5171, 0.0489], ["H", "1a", 0.631, 0.2381, 0.0248], ["H", "1a", 0.666, 0.7144, 0.4807], ["H", "1a", 0.6528, 0.1822, 0.8651], ["H", "1a", 0.7247, 0.7992, 0.2912], ["H", "1a", 0.8552, 0.0167, 0.9452], ["H", "1a", 0.9533, 0.7968, 0.6999], ["H", "1a", 0.9789, 0.372, 0.2165], ["H", "1a", 0.9918, 0.5168, 0.5908], ["O", "1a", 0.0448, 0.2229, 0.5457], ["O", "1a", 0.1214, 0.3598, 0.2119], ["O", "1a", 0.1302, 0.722, 0.3175], ["O", "1a", 0.1968, 0.4202, 0.4559], ["O", "1a", 0.2141, 0.2314, 0.8262], ["O", "1a", 0.3911, 0.1662, 0.5035], ["O", "1a", 0.4067, 0.9844, 0.5772], ["O", "1a", 0.5313, 0.6558, 0.4442], ["O", "1a", 0.5659, 0.1646, 0.9163], ["O", "1a", 0.5796, 0.3855, 0.4749], ["O", "1a", 0.7561, 0.972, 0.5874], ["O", "1a", 0.7681, 0.3782, 0.2075], ["O", "1a", 0.8315, 0.214, 0.7888], ["O", "1a", 0.8702, 0.621, 0.4085], ["N", "1a", 0.0517, 0.5199, 0.7955], ["N", "1a", 0.1205, 0.5208, 0.0244], ["N", "1a", 0.4796, 0.8103, 0.7398], ["N", "1a", 0.5388, 0.5887, 0.7597]], "relaxed_in": "r²SCAN+rVV10", "starting_structure": "a measured one from the Crystallography Open Database"}, "values": {"mean_charges_e": {"C": 0.61, "H": 0.33, "O": -1.24, "N": -1.35}, "charges_of_unlike_sites_e": {"C1": -0.02, "C2": -0.01, "C3": 0.0, "C4": 1.11, "C5": 0.56, "C6": 0.52, "C7": 1.7, "C8": 1.75, "C9": 0.56, "C10": 1.11, "C11": 0.53, "C12": 0.01, "C13": 0.44, "C14": 0.01, "C15": 0.03, "C16": -0.02, "C17": 1.75, "C18": 1.7, "C19": 0.01, "C20": 0.44, "H1": 0.07, "H2": 0.52, "H3": 0.03, "H4": 0.63, "H5": 0.1, "H6": 0.51, "H7": 0.53, "H8": 0.63, "H9": 0.05, "H10": 0.06, "H11": 0.61, "H12": 0.64, "H13": 0.06, "H14": 0.05, "H15": 0.5, "H16": 0.5, "H17": 0.05, "H18": 0.53, "H19": 0.07, "H20": 0.64, "H21": 0.14, "H22": 0.04, "H23": 0.66, "H24": 0.08, "H25": 0.64, "H26": 0.62, "H27": 0.63, "H28": 0.06, "H29": 0.05, "H30": 0.08, "H31": 0.66, "H32": 0.18, "O1": -1.18, "O2": -1.25, "O3": -1.25, "O4": -1.25, "O5": -1.22, "O6": -1.29, "O7": -1.28, "O8": -1.18, "O9": -1.27, "O10": -1.19, "O11": -1.26, "O12": -1.28, "O13": -1.26, "O14": -1.26}, "mean_basin_volumes_Å3": {"C": 8.0, "H": 4.2, "O": 16.7, "N": 15.0}}, "ground_state": {"method": "r²SCAN+rVV10", "program": "our DFT code", "energy_above_hull_meV_per_atom": 149, "magnetic_order": "none"}, "notes_on_the_results": {"notes": ["The basins leave out 4% of the cell, where the density is under 0.001 electrons per bohr³."]}, "run_times": {"this_property": ["Our DFT code, r²SCAN+rVV10 single point with Bader charges (70 atoms, 80 k-points): 81 s on 16 vCPUs (AMD EPYC)."]}}